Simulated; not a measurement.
{"formula": "Zr2AgAl", "space_group": "Pmmm", "property": "plasma frequency and Fermi velocity", "method": {"name": "r²SCAN", "program": "The DFT code and BoltzTraP2 26.3.1", "known_error": "In our tests on 28 metals, its plasma frequencies missed the measured ones by 13% in the median and were mostly too high, most of all in the magnets Fe and FeSn, at 1.7 and 2.6 times the measured."}, "notes": ["BoltzTraP2 interpolated the bands from 408 irreducible k-points. The sums over the Fermi surface are at 300 K, without spin–orbit coupling. The plasma frequency is Drude's, unscreened. All electrons are taken to have one mean free path λ, which isn't calculated. Correlations that make electrons heavier are left out."], "structure": {"cell": {"a": 3.199, "b": 4.202, "c": 5.803}, "sites": [["Zr", "2q", 0, 0, 0.2527], ["Ag", "1f", 0.5, 0.5, 0], ["Al", "1h", 0.5, 0.5, 0.5]], "relaxed_in": "r²SCAN", "starting_structure": "a calculated one from the Alexandria database"}, "values": {"plasma_frequency_eV": 5.0, "rms_fermi_velocity_1e5_m_per_s": 4.89, "resistivity_times_mean_free_path_1e-16_ohm_m2": 10.4, "lowest_plasma_frequency_eV": 3.17, "highest_plasma_frequency_eV": 6.58, "resistivity_times_mean_free_path_along_best_axis_1e-16_ohm_m2": 6.17, "resistivity_times_mean_free_path_along_worst_axis_1e-16_ohm_m2": 23.4}, "ground_state": {"method": "r²SCAN", "program": "dft", "energy_above_hull_meV_per_atom": 102, "magnetic_order": "none"}, "notes_on_the_results": {"notes": ["The plasma frequency is 6.58 eV along c, 4.66 along a and 3.17 along b, with a root mean square of 5.00. On their own k-mesh, these sums have 0.78 states per eV and atom at the Fermi level.", "The resistivity times λ is 6.17 × 10⁻¹⁶ Ω m² along c, 11.9 along a and 23.4 along b, with a harmonic mean of 10.4."]}, "run_times": {"this_property": ["r²SCAN single point with band energies, 3 runs (4 atoms, 540 k-points): from 9 s (bands at 168 k-points) to 15 s (bands at 408 k-points) on 4 vCPUs, summing to 37 s.", "BoltzTraP2, band interpolation and Boltzmann transport, 2 runs (4 atoms, 5 bands): 6 s (168 irreducible k-points) and 6 s (408 irreducible k-points) on 4 vCPUs (AMD EPYC).", "Together these used 3.3 vCPU-minutes."]}}